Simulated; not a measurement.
{"formula": "Bi12SiO20", "space_group": "I23", "property": "Raman spectrum", "method": {"name": "harmonic modes at Γ, from force constants, Born charges and Raman tensors by perturbation theory in r²SCAN, with Placzek's formula for a powder's areas at 532 nm and 300 K, off resonance", "program": "The DFT code, with our own scripts for the modes, their symmetries and their areas", "known_error": "In our tests on 40 insulators, half of 110 measured Raman lines were met within 1.4%, and nine in ten within 7%; the line of largest area was the one that is measured strongest in 8 of 10 crystals (whose spectra we took from memory), and no efficiency was set against a measured one."}, "notes": ["Strongest means of largest area. Widths aren't calculated, and a narrow line may stand taller.", "Only a few kinds of bond are examined in naming a mode's motion, so it may also stretch others.", "The vibrations are calculated without spin–orbit coupling, which can shift them with such heavy atoms.", "The remaining notes are on the crystal's structure and ground state.", "With spin–orbit coupling a gap in r²SCAN is usually too narrow, so it needn't be nearer the real one than the gap without."], "caution": "Some of these results are doubtful; see the notes after them.", "values": {"lines_allowed_by_symmetry": 40, "strongest_line_cm-1": 332, "strongest_line_percent_of_area": 20, "strongest_line_efficiency_1e-9_per_cm_per_sr": 620, "total_efficiency_1e-9_per_cm_per_sr": 3100, "lines": [{"frequency_cm-1": 42, "symmetry": "T", "area_percent_of_strongest": null, "kinetic_energy_and_motion": "Bi 92%"}, {"frequency_cm-1": 48, "symmetry": "T", "area_percent_of_strongest": null, "kinetic_energy_and_motion": "Bi 91%"}, {"frequency_cm-1": 56, "symmetry": "T", "area_percent_of_strongest": 48, "kinetic_energy_and_motion": "Bi 94%"}, {"frequency_cm-1": 66, "symmetry": "A", "area_percent_of_strongest": 1, "kinetic_energy_and_motion": "Bi 91%"}, {"frequency_cm-1": 66, "symmetry": "E", "area_percent_of_strongest": 14, "kinetic_energy_and_motion": "Bi 97%"}, {"frequency_cm-1": 87, "symmetry": "E", "area_percent_of_strongest": 2, "kinetic_energy_and_motion": "Bi 94%"}, {"frequency_cm-1": 87, "symmetry": "T", "area_percent_of_strongest": 3, "kinetic_energy_and_motion": "Bi 92%"}, {"frequency_cm-1": 91, "symmetry": "A", "area_percent_of_strongest": 32, "kinetic_energy_and_motion": "Bi 81%, O 19%"}, {"frequency_cm-1": 97, "symmetry": "T", "area_percent_of_strongest": 23, "kinetic_energy_and_motion": "Bi 81%, O 17%"}, {"frequency_cm-1": 103, "symmetry": "T", "area_percent_of_strongest": 1, "kinetic_energy_and_motion": "Bi 68%, O 28%"}, {"frequency_cm-1": 113, "symmetry": "T", "area_percent_of_strongest": 1, "kinetic_energy_and_motion": "Bi 90%"}, {"frequency_cm-1": 129, "symmetry": "T", "area_percent_of_strongest": 4, "kinetic_energy_and_motion": "O 49%, Bi 42%"}, {"frequency_cm-1": 130, "symmetry": "E", "area_percent_of_strongest": 20, "kinetic_energy_and_motion": "Bi 92%"}, {"frequency_cm-1": 131, "symmetry": "T", "area_percent_of_strongest": 6, "kinetic_energy_and_motion": "Bi 74%, O 22%"}, {"frequency_cm-1": 145, "symmetry": "A", "area_percent_of_strongest": 19, "kinetic_energy_and_motion": "Bi 78%, O 22%"}, {"frequency_cm-1": 166, "symmetry": "T", "area_percent_of_strongest": 6, "kinetic_energy_and_motion": "O 77%, Bi 23%; turns SiO₄ groups"}, {"frequency_cm-1": 166, "symmetry": "A", "area_percent_of_strongest": 8, "kinetic_energy_and_motion": "O 73%, Bi 27%"}, {"frequency_cm-1": 190, "symmetry": "T", "area_percent_of_strongest": "<1", "kinetic_energy_and_motion": "O 94%"}, {"frequency_cm-1": 207, "symmetry": "T", "area_percent_of_strongest": 16, "kinetic_energy_and_motion": "O 85%"}, {"frequency_cm-1": 234, "symmetry": "T", "area_percent_of_strongest": "<1", "kinetic_energy_and_motion": "O 95%"}, {"frequency_cm-1": 250, "symmetry": "E", "area_percent_of_strongest": 9, "kinetic_energy_and_motion": "O 95%"}, {"frequency_cm-1": 282, "symmetry": "A", "area_percent_of_strongest": 84, "kinetic_energy_and_motion": "O 87%"}, {"frequency_cm-1": 285, "symmetry": "T", "area_percent_of_strongest": "<1", "kinetic_energy_and_motion": "O 94%"}, {"frequency_cm-1": 316, "symmetry": "T", "area_percent_of_strongest": "<1", "kinetic_energy_and_motion": "O 87%; stretches Bi–O"}, {"frequency_cm-1": 330, "symmetry": "E", "area_percent_of_strongest": "<1", "kinetic_energy_and_motion": "O 98%"}, {"frequency_cm-1": 332, "symmetry": "A", "area_percent_of_strongest": 100, "kinetic_energy_and_motion": "O 93%; stretches Bi–O"}, {"frequency_cm-1": 357, "symmetry": "T", "area_percent_of_strongest": 3, "kinetic_energy_and_motion": "O 94%; stretches Bi–O"}, {"frequency_cm-1": 368, "symmetry": "T", "area_percent_of_strongest": 3, "kinetic_energy_and_motion": "O 94%; stretches Bi–O"}, {"frequency_cm-1": 369, "symmetry": "E", "area_percent_of_strongest": "<1", "kinetic_energy_and_motion": "O 96%; stretches Bi–O"}, {"frequency_cm-1": 460, "symmetry": "E", "area_percent_of_strongest": 4, "kinetic_energy_and_motion": "O 98%; stretches Bi–O"}, {"frequency_cm-1": 460, "symmetry": "T", "area_percent_of_strongest": "<1", "kinetic_energy_and_motion": "O 93%; stretches Bi–O"}, {"frequency_cm-1": 467, "symmetry": "T", "area_percent_of_strongest": "<1", "kinetic_energy_and_motion": "O 84%; bends SiO₄ groups"}, {"frequency_cm-1": 494, "symmetry": "T", "area_percent_of_strongest": 2, "kinetic_energy_and_motion": "O 93%; stretches Bi–O"}, {"frequency_cm-1": 528, "symmetry": "T", "area_percent_of_strongest": "<1", "kinetic_energy_and_motion": "O 97%; stretches Bi–O"}, {"frequency_cm-1": 554, "symmetry": "A", "area_percent_of_strongest": 81, "kinetic_energy_and_motion": "O 97%; stretches Bi–O"}, {"frequency_cm-1": 575, "symmetry": "T", "area_percent_of_strongest": "<1", "kinetic_energy_and_motion": "O 96%; stretches Bi–O"}, {"frequency_cm-1": 611, "symmetry": "T", "area_percent_of_strongest": "<1", "kinetic_energy_and_motion": "O 96%; stretches Bi–O"}, {"frequency_cm-1": 629, "symmetry": "E", "area_percent_of_strongest": 8, "kinetic_energy_and_motion": "O 97%; stretches Bi–O"}, {"frequency_cm-1": 782, "symmetry": "A", "area_percent_of_strongest": 1, "kinetic_energy_and_motion": "O 100%; stretches Si–O symmetrically"}, {"frequency_cm-1": 835, "symmetry": "T", "area_percent_of_strongest": 1, "kinetic_energy_and_motion": "O 54%, Si 46%; stretches Si–O antisymmetrically"}], "optical_modes_by_where_symmetry_allows_them": {"Raman": "8A + 8E", "Raman and infrared": "24T"}, "mean_electronic_permittivity": 5.63}, "measured": ["The measured highest infrared-active phonon that isn't an LO mode is 822 cm⁻¹, at 90 K, by infrared spectroscopy (quoted by Arenas et al., Physical Review B, 2015).", "A measured frequency includes anharmonicity, which a harmonic one leaves out, and a mode that the measurement doesn't see can lie higher.", "Measured: electronic permittivity 5.7 (long-wavelength limit of the refractive index squared)."], "structure": {"cell": {"a": 10.147}, "sites": [["Bi", "24f", 0.0162, 0.1759, 0.3178], ["Si", "2a", 0, 0, 0], ["O", "8c", 0.1972, 0.1972, 0.1972], ["O", "8c", 0.4061, 0.4061, 0.4061], ["O", "24f", 0.0136, 0.3667, 0.7503]], "relaxed_in": "r²SCAN", "starting_structure": "a measured one from the Crystallography Open Database"}, "ground_state": {"method": "r²SCAN", "program": "dft", "energy_above_hull_meV_per_atom": 0, "magnetic_order": "none"}, "notes_on_the_results": {"notes": ["Its lines under 50 cm⁻¹ aren't counted among the strongest, in the shares or in the efficiencies. They lie close to the laser's own line, and their areas go nearly as the inverse square of an unsure frequency. As calculated, and in percent of the strongest line above 50 cm⁻¹, those areas are 14 at 42 and 6 at 48 cm⁻¹.", "The line at 282 cm⁻¹ is 84% as strong as the strongest, so a small error could make them change places.", "In the vibration at 332 cm⁻¹, with the largest move of an atom taken as 0.1 Å, the first-order changes of length include −0.01 to +0.08 Å for Bi–O (2.08 to 2.22 Å long, and changing most at 2.22).", "Polar modes are given at their transverse frequencies, with only the Raman area that is scattered within about 15 cm⁻¹ of those. Their longitudinal and oblique waves scatter at other frequencies, up to 848 cm⁻¹, and are left out of the lines, the total and the shares.", "A separate calculation of its harmonic spectrum, by frozen waves, found no imaginary mode at its own wavevectors.", "The remaining notes are on the crystal's structure and ground state.", "The ground state's band edges weren't searched for again with spin–orbit coupling, so its gap with that may be too wide.", "Without spin–orbit coupling, a wide gap in r²SCAN of an oxide of Bi is typically within about 10% of the measured edge of absorption."]}, "run_times": {"this_property": ["r²SCAN DFPT Γ-point phonons, permittivity and Born charges with their ground state (33 atoms, 3×3×3 k-mesh, further k-points of its own for the field's response): 2.7 min on 16 vCPUs (AMD EPYC).", "r²SCAN DFPT Raman tensors and χ⁽²⁾ with their ground state (33 atoms, 2×2×2 k-mesh, 4×4×4 k-mesh for the density and further k-points of its own for the field's response): 3.8 min on 16 vCPUs (AMD EPYC).", "Together these used 1.7 vCPU-hours."]}}